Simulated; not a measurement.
{"formula": "Ba3BiFe2O8", "space_group": "P-3m1", "property": "altermagnetism and spin splitting", "method": {"name": "r²SCAN+U (U = 2.5 eV on Fe)", "program": "dft", "known_error": "Its classing of a given order agreed with a second analysis for all 137 antiferromagnets in our tests, so it is as sure as the calculated order and structure."}, "notes": ["In the calculated order, spins are opposed in all of the Fe–Fe pairs at 4.69 Å and in none at 5.58 Å. The real crystal's pattern can be another.", "The values leave out spin–orbit coupling.", "The remaining notes are on the crystal's structure and ground state.", "In our tests on oxides, the gap in r²SCAN with a U missed measured ones by 0.5 eV on average, and was about as often too wide as too narrow.", "r²SCAN+U can choose the wrong magnetic order, or give one to a crystal that really has none."], "values": {"is_altermagnet": false, "largest_spin_moment_within_a_sphere_μB": 3.54}, "structure": {"cell": {"a": 5.978, "c": 7.561}, "sites": [["Ba", "1a", 0, 0, 0], ["Ba", "2d", "1/3", "2/3", 0.3421], ["Bi", "1b", 0, 0, 0.5], ["Fe", "2d", "1/3", "2/3", 0.7898], ["O", "2d", "1/3", "2/3", 0.0252], ["O", "6i", 0.1686, 0.8314, 0.6829]], "relaxed_in": "r²SCAN+U (U = 2.5 eV on Fe)", "starting_structure": "a calculated one from the Alexandria database"}, "ground_state": {"method": "r²SCAN+U", "program": "dft", "energy_above_hull_meV_per_atom": 74, "magnetic_order": "antiferromagnetic"}, "notes_on_the_results": {"notes": ["It isn't an altermagnet, since a translation takes one spin's atoms to the other's, which makes the two spins' bands the same at every k-point. None of the orders that were searched is one."]}}